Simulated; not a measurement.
{"formula": "Ti3AlC", "space_group": "Pm-3m", "property": "surface energy and work function", "of": {"face": "(1 1 1)", "terminations": ["C, with Ti3Al at 1.20 Å beneath it as cut", "Ti3Al, with C at 1.20 Å beneath it as cut"]}, "method": {"name": "r²SCAN on a slab", "program": "dft", "known_error": "In our r²SCAN tests, work functions were 0.2 eV too low on average and up to 0.7 (37 faces of 16 crystals), and five elements' mean surface energies within 21% of measurement; compounds' are untested."}, "notes": ["The surface stress is rough: in our test on one face of a metal, it went from 0.8 to 1.9 N/m with the mesh and the thickness.", "The cut breaks 19.9 Ti–Al (2.95 Å), 19.9 Ti–Ti (2.95 Å) and 10.0 Ti–C (2.08 Å) bonds per nm², for the two new faces together.", "The slab's two sides differ, so its energy and stress are their means, and any pair of numbers is in the order of the terminations.", "The slab is bare and stoichiometric. A learned potential (PET-OMat) chose its cut and starting positions, from which r²SCAN relaxed it, with its middle held. A reconstruction may have been missed, and no other thickness was tried."], "structure": {"cell": {"a": 4.167}, "sites": [["Ti", "3c", 0, 0.5, 0.5], ["Al", "1a", 0, 0, 0], ["C", "1b", 0.5, 0.5, 0.5]], "relaxed_in": "r²SCAN", "starting_structure": "a calculated one from the Materials Project", "slab": {"atoms": 30, "thickness_A": 14.4, "surface_cell": {"a": 5.89, "b": 5.89, "gamma": 60.0}}}, "values": {"mean_surface_energy_J_per_m2": 2.68, "work_function_eV": [5.34, 4.4], "mean_tensile_surface_stress_averaged_over_directions_N_per_m": 1.3, "outer_atoms_move_out_from_slab_middle_A": [{"C": -0.2}, {"Ti": -0.06, "Al": 0.09}]}, "ground_state": {"method": "r²SCAN", "program": "dft", "energy_above_hull_meV_per_atom": 0, "magnetic_order": "none"}, "notes_on_the_results": {"notes": ["Another cut of this face gives 2.67 J/m²."]}, "run_times": {"this_property": ["The learned potential PET-OMat, screening and relaxations of candidate slabs, 3 runs (at most 112 atoms): from 33 s (1 face) to 2.0 min (7 faces) on 16 vCPUs (AMD EPYC), summing to 3.3 min.", "r²SCAN relaxation in a fixed cell, 5 runs (cell with vacuum): from 25 s (20 atoms, 81 k-points, 4 steps) to 13 min (60 atoms, 28 k-points, 6 steps) on 16 vCPUs, summing to 20 min.", "r²SCAN single point, 6 runs: from 34 s (20 atoms, 169 k-points, cell with vacuum) to 88 s (60 atoms, 60 k-points, cell with vacuum) on 16 vCPUs, summing to 5.6 min.", "r²SCAN single point, 3 runs (5 atoms): from 20 s (2,704 k-points) to 41 s (2,860 k-points) on 4 vCPUs (Intel Xeon), summing to 89 s.", "Together these used 7.7 vCPU-hours.", "These runs were for 5 cuts of its faces together."]}}